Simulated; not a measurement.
{"formula": "Ba2CrO4", "space_group": "Pnma", "property": "surface energy and band edges", "of": {"face": "(1 0 1)", "termination": "2 O, with Ba at 0.21 Å beneath it as cut"}, "method": {"name": "r²SCAN+U (U = 1 eV on Cr) on a slab", "program": "dft", "known_error": "Magnets with a gap are untested, and on ten faces of other crystals ionisation energies were on average 0.8 eV too low in r²SCAN and 0.4 eV off in HSE06, and up to 1.7 and 1.1 too low. No slab in those tests had a U."}, "notes": ["The slab was started in the crystal's magnetic order, and no other was tried at the face.", "The band edges are the crystal's own, and leave out the face's states in the gap.", "The moments are sizes, for each element's outermost atoms, however deep those lie. Each is within a sphere whose radius is about 0.4 of its atom's shortest bond, so a change in that bond at the face changes the value by that alone.", "In the slab's middle, the orbitals that have a U started from the crystal's own filling. Near its faces they went on from a thinner slab's, which had started from that too. The free atoms were slightly shaken. The outer ions' other fillings weren't searched, and one may lie lower.", "The slab is bare and stoichiometric. A learned potential (PET-OMat) chose its cut and starting positions, from which r²SCAN+U relaxed it, with its middle held. A reconstruction may have been missed.", "The remaining notes are on the crystal's structure and ground state.", "In our tests on oxides, the gap in r²SCAN with a U missed measured ones by 0.5 eV on average, and was about as often too wide as too narrow.", "r²SCAN+U can choose the wrong magnetic order, or give one to a crystal that really has none."], "caution": "The crystal's structure or ground state is in some doubt; see the notes after the results.", "values": {"surface_energy_J_per_m2": 0.7, "ionisation_energy_eV": 3.04, "electron_affinity_eV": 1.21, "gap_at_face_eV": 0.83, "filled_surface_states_above_valence_top_eV": 0.63, "empty_surface_states_below_conduction_bottom_eV": 0.37, "tensile_surface_stress_averaged_over_directions_N_per_m": 0.2, "outer_atoms_move_out_from_slab_middle_A": {"O": -0.2}, "moment_within_spheres_of_topmost_atoms_μB": {"Cr": 1.47}, "their_moment_within_spheres_in_the_crystal_μB": {"Cr": 1.48}}, "structure": {"cell": {"a": 7.637, "b": 5.9, "c": 10.526}, "sites": [["Ba", "4c", 0.0059, 0.25, 0.1961], ["Ba", "4c", 0.3494, 0.25, 0.9262], ["Cr", "4c", 0.2816, 0.25, 0.5783], ["O", "4c", 0.0107, 0.25, 0.9197], ["O", "4c", 0.1888, 0.25, 0.4217], ["O", "8d", 0.1915, 0.0046, 0.648]], "relaxed_in": "r²SCAN+U (U = 1 eV on Cr)", "starting_structure": "a calculated one from the Materials Project", "slab": {"atoms": 84, "thickness_A": 18.5, "surface_cell": {"a": 5.9, "b": 13.0, "gamma": 90.0}}}, "ground_state": {"method": "r²SCAN+U", "program": "dft", "energy_above_hull_meV_per_atom": 0, "magnetic_order": "ferrimagnetic", "kind_of_order_is_decided_in_this_method": false}, "notes_on_the_results": {"notes": ["A calculation of the band edges in HSE06 failed.", "The cut breaks 23.5 Ba–O (2.69 to 3.09 Å) bonds per nm², besides 5.2 Ba–O (3.48 Å) contacts, for the two new faces together.", "The remaining notes are on the crystal's structure and ground state.", "The magnetic order is undecided, since the lowest states are too close to rank with confidence.", "The gap depends on the order: in r²SCAN+U and on the same k-points, another state, with opposed spins and no net moment, has a gap that is 0.08 eV wider."]}, "run_times": {"this_property": ["The learned potential PET-OMat, first guess at the structure, which DFT may not use (28 atoms): 7 s on 4 vCPUs (AMD EPYC).", "The learned potential PET-OMat, screening and relaxations of candidate slabs, 4 runs: from 2.3 min (at most 96 atoms, 1 face) to 10 min (at most 96 atoms, 11 faces) on 16 vCPUs (Intel Xeon), summing to 19 min.", "r²SCAN+U relaxation in a fixed cell, 13 runs (spin-polarised): from 27 s (28 atoms, 32 k-points, 6 steps) to 6.0 min (84 atoms, 6 k-points, cell with vacuum, 8 steps) on 16 vCPUs, summing to 37 min.", "r²SCAN+U single point, 17 runs (spin-polarised): from 10 s (28 atoms, 6 k-points, cell with vacuum) to 5.3 min (84 atoms, 15 k-points, cell with vacuum) on 16 vCPUs, summing to 23 min.", "r²SCAN+U single point with band energies, 5 runs (spin-polarised): from 16 s (28 atoms, 18 k-points, bands at 1 k-point) to 7.3 min (84 atoms, 15 k-points, bands at 22 k-points, cell with vacuum) on 16 vCPUs, summing to 20 min.", "HSE06 single point with band energies (28 atoms, 18 k-points, bands at 2 k-points, spin-polarised): 83 s on 16 vCPUs (Intel Xeon).", "HSE06 single point (28 atoms, 6 k-points, spin-polarised, cell with vacuum): 23 min on 16 vCPUs (Intel Xeon).", "HSE06 single point, unfinished, 3 runs (56 atoms, 6 k-points, spin-polarised, cell with vacuum): 5.0 to 10 h each on 16 vCPUs, summing to 22 h.", "Together these used 379 vCPU-hours.", "These runs were for 4 cuts of its faces together."]}}